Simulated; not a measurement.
{"formula": "VP4", "space_group": "C2/c", "property": "a calculation that gave no result", "of": {"calculation": "a search for hops in a learned potential", "settings": {"ion": "P", "by": "interstitial", "charge": 0}}, "method": {"name": "a search for hops in a learned potential, for the crystal as relaxed in r²SCAN", "program": "UPET 0.3.1, and the DFT code"}, "notes": ["The remaining notes are on the crystal's structure and ground state.", "r²SCAN can choose the wrong magnetic order, or give one to a crystal that really has none."], "caution": "The crystal's structure or ground state is in some doubt; see the notes after the results.", "structure": {"cell": {"a": 5.308, "b": 11.088, "c": 6.072, "beta": 112.01}, "sites": [["V", "4e", 0, 0.0678, 0.25], ["P", "8f", 0.2227, 0.4112, 0.3228], ["P", "8f", 0.223, 0.2705, 0.8135]], "relaxed_in": "r²SCAN", "starting_structure": "a measured one from the Crystallography Open Database"}, "ground_state": {"method": "r²SCAN", "program": "dft", "energy_above_hull_meV_per_atom": 0, "magnetic_order": "antiferromagnetic"}, "notes_on_the_results": {"notes": ["No barrier is given for interstitial P in a neutral cell, since the search in the learned potential failed to reach the saddle of a hop that may decide the barrier. So DFT had no sound path to calculate. The search ran in the learned potential PET-OMat, in a supercell of 60 atoms that repeats every 9.4 Å, with the crystal's lattice held. The interstitial and its saddles were then relaxed again in a cell of 240 atoms (15.8 Å), whose energies are given. The potential has no notion of charge. The interstitial can rest in several forms. Form A is at (0.00, 0.50, 0.00), with 2 V at 2.32 Å and 4 P at 2.41 Å. Form B, which is 0.04 eV lower, is at (0.42, 0.04, 0.06), with 3 V at 2.42 to 2.62 Å and 4 P at 2.27 to 2.53 Å. Energies are counted from the interstitial's lowest form. The interstitial's lowest hops are one from form B to form A, of 0.78 Å, with its saddle at 0.08 eV; one from form B to form B, of 3.17 Å in the bc plane, at 0.58 eV; one from form B to form A, of 2.59 Å, at 0.58 eV; one from form B to form A, in which 2 atoms move together, by 3.97 and 2.29 Å, at 1.36 eV; one from form B to form B, of 4.38 Å, at 1.36 eV. Of 40 candidate hops, 17 were followed to a saddle. The search dropped 2 of the 40 beforehand, for lying over about 5 eV halfway or for sliding to another resting place. As the potential relaxes them, without DFT, the hops that it followed to a saddle cross the crystal along c at 0.58 eV, which is at best an upper limit. That figure doesn't count as a value. Halfway along, and roughly relaxed by the potential in the smaller cell, one hop whose saddle wasn't reached lies at 1.54 eV. The search broke down there, so that is no result. Every barrier, place, length and energy here, but the perfect crystal's, comes from structures that the learned potential relaxed and DFT didn't. Fixed settings of the search for hops, unless a run says otherwise: BFGS relaxes the defect's forms to 0.015 eV/Å or for 150 steps, whichever comes first. Each hop is first relaxed halfway along, in up to 5 of the roomiest ways past the atoms in between. Only hops that may bear on a barrier, and a few more, get a band, by one of those ways. Another way gets one only if its middle lies below that band's top, so a lower way can be missed. A band starts with 5 to 9 images between its ends, and has springs of 1 eV/Å² and the improved tangent. FIRE moves it to 0.3 eV/Å or for 25 steps, and then, with its top image climbing and looser limits for the others, to 0.04 eV/Å or for 80 steps. A band that passes a resting place is split there. A top image that hasn't settled is then moved on its own, by BFGS. A hop is given up if its ends relax to other places, if over 0.12 eV/Å is left on its top image, or if an atom jumps over 2.2 Å between images. In a larger cell BFGS relaxes each form and saddle to 0.01 eV/Å or for 110 steps, with a saddle kept from moving along its unstable mode, or along its band if none is found. It counts as lost there if its fastest atom's distance to one of its 4 nearest neighbours changes by over 0.3 Å. Any band still running 120 minutes into the search is stopped, and so is any relaxation at 180 minutes. Fixed settings of the denser bands in PET-OMat: up to 12 hops that still have no saddle, and may decide the easiest path or the barrier that was asked for, get such bands from two starts, and keep the lower. Those have 7 to 35 images between their ends, whatever number the run has set, and springs of 5 eV/Å². FIRE moves them whole for up to 250 steps, and only then do their top images climb, by BFGS. They are given up 220 minutes into the search, and in this potential the search's other two limits on time are 180 minutes longer than usual. Within one search, any second potential only recalculates the energies, with no atom moved, and its figures aren't given here.", "The remaining notes are on the crystal's structure and ground state.", "Calculated moments can open a gap as narrow as this crystal's in one that is really a metal, as r²SCAN's do in TaSe₂, though a real gap may also be wider."]}, "run_times": {"this_calculation": ["The learned potential PET-OMat, relaxations and nudged elastic bands for an interstitial's hops, then single points of the smaller cell in MACE-MPA-0 (61 atoms, at least 17 paths, minima and saddles relaxed again with 241 atoms): 3.0 h on 16 vCPUs (AMD EPYC)."]}}